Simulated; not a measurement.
{"formula": "NaLiHSiB3O8", "space_group": "P2_1/c", "property": "relaxed structure and ground state", "method": {"name": "PBE0", "program": "dft", "in_general": "The crystal is relaxed with density functional theory in a plane-wave PAW code, using PBE0, a hybrid functional with a quarter of exact exchange, with spin. DFT starts from a learned potential's guess (PET-MAD or PET-OMat) where that lies near the starting structure, and from the starting structure too where the guess goes far. A few collinear magnetic orders are tried wherever a moment survives, and the relaxation keeps the starting symmetry unless such an order lowers it. All this is at 0 K, for perfectly ordered crystals, without zero-point energy, spin–orbit coupling, a Hubbard U or long-range dispersion forces. Here r²SCAN relaxes each crystal first and searches its magnetic orders. PBE0 then relaxes it again on a coarser k-mesh, and its energy is corrected to the usual mesh by the change that r²SCAN shows between the two. In HSE06, where we tested it, that leaves an error of about 2 meV per atom in an insulator, and up to 20 in a metal. Where both functionals give a crystal no moments and a gap of over 0.15 eV, and r²SCAN shows that the coarser mesh displaces its structure, that is corrected in the same way."}, "structure": {"cell": {"a": 6.777, "b": 13.85, "c": 7.726, "beta": 124.39}, "sites": [["Na", "4e", 0.0229, 0.0078, 0.2441], ["Li", "4e", 0.4613, 0.2015, 0.1225], ["H", "4e", 0.3106, 0.614, 0.0633], ["Si", "4e", 0.0409, 0.7474, 0.7092], ["B", "4e", 0.2353, 0.1526, 0.6834], ["B", "4e", 0.3164, 0.651, 0.5844], ["B", "4e", 0.4647, 0.0063, 0.7192], ["O", "4e", 0.0338, 0.1546, 0.7084], ["O", "4e", 0.1245, 0.6591, 0.3619], ["O", "4e", 0.1873, 0.2216, 0.5193], ["O", "4e", 0.2504, 0.0525, 0.6209], ["O", "4e", 0.2699, 0.7149, 0.7092], ["O", "4e", 0.3185, 0.5477, 0.644], ["O", "4e", 0.4561, 0.1756, 0.8788], ["O", "4e", 0.4665, 0.5909, 0.1757]], "relaxed_in": "PBE0", "starting_structure": "a measured one from the Crystallography Open Database", "before_relaxation": {"space_group": "P2_1/c", "cell": {"a": 6.762, "b": 13.802, "c": 7.688, "beta": 124.09}, "sites": [["Na", "4e", 0.0267, 0.0094, 0.2456], ["Li", "4e", 0.462, 0.1995, 0.1383], ["H", "4e", 0.301, 0.6007, 0.064], ["Si", "4e", 0.0378, 0.7461, 0.7048], ["B", "4e", 0.2096, 0.1602, 0.6623], ["B", "4e", 0.308, 0.6507, 0.584], ["B", "4e", 0.471, 0.0022, 0.714], ["O", "4e", 0.0267, 0.1517, 0.7127], ["O", "4e", 0.115, 0.6584, 0.3491], ["O", "4e", 0.1843, 0.2241, 0.5105], ["O", "4e", 0.2543, 0.0506, 0.6239], ["O", "4e", 0.2673, 0.7182, 0.7102], ["O", "4e", 0.3154, 0.544, 0.648], ["O", "4e", 0.4511, 0.1725, 0.8802], ["O", "4e", 0.4701, 0.5949, 0.1638]]}}, "values": {"volume_Å3_per_atom": 9.97, "density_g_per_cm3": 2.44, "formation_energy_eV_per_atom": -2.447, "band_gap_eV": 7.89, "least_direct_gap_eV": 7.89, "magnetic_order": "none"}, "measured": ["Measured at 298 K: a = 6.762 Å, b = 13.802 Å, c = 7.688 Å and β = 124.09° (Whitfield et al., Acta Crystallographica B, 2007; COD 2102838). The relaxed volume is 0.7% larger. In the measured cell, the relaxed fractional coordinates put every atom within 0.20 Å of its measured place. One B atom's 4 nearest O in the measured crystal lie at a mean of 1.52 Å, and in the relaxed one the same atoms lie at a mean of 1.47 Å. Either the calculation or the measurement may be at fault, since published coordinates are often much less sure than the cell."], "notes_on_the_results": {"notes": ["Relaxed NaLiHSiB₃O₈: space group P2_1/c, 60 atoms in the primitive cell, 9.97 Å³ per atom, 2.44 g/cm³", "Neighbours: Na has 6 O at 2.27 to 2.72 Å. Li has 4 O at 1.88 to 2.04 Å [LiO₄ tetrahedron, angles 102 to 120°; 1 more O at 2.63 Å]. H has 1 O at 0.97 Å, and faces 1 O at 2.15 Å (O–H···O 174°). Si has 4 O (1 at 1.61, 2 at 1.62 and 1 at 1.64 Å) [SiO₄ tetrahedron, angles 106 to 114°]. B1 and B2 have 4 O at 1.44 to 1.50 Å. B3 has 3 O (2 at 1.36 and 1 at 1.39 Å). O1 and O2 have 1 B at 1.46 to 1.48 Å, 1 Si at 1.62 to 1.64 Å (B–O–Si 125 to 129°) and 1 Na at 2.27 to 2.35 Å. O3 and O5 have 1 B at 1.47 Å, 1 Si at 1.61 to 1.62 Å (B–O–Si 136 to 137°) and 1 Li at 1.88 to 1.92 Å. O4 and O6 have 2 B at 1.36 to 1.50 Å (117 to 120° apart) and 2 Na at 2.48 to 2.72 Å. O7 has 2 B at 1.44 Å (121° apart) and 1 Li at 1.90 Å. O8 has 1 H at 0.97 Å, 1 B at 1.39 Å and 1 Li at 2.04 Å. The shortest Li–Si distance is 2.94 Å, Na–B 3.01 Å, Na–Si 3.46 Å, Na–Na 3.61 Å and Si–Si 3.86 Å.", "DFT ends in this structure both from the starting structure and from a learned potential's guess. Those two relaxations were in r²SCAN, from whose result PBE0 went on.", "Formation energy: −2.447 eV per atom, from bcc Na (space group Im-3m), bcc Li (space group Im-3m), H₂ molecules, Si (space group Fd-3m), α-rhombohedral B (space group R-3m) and O₂ molecules.", "Magnetism: no moments.", "r²SCAN had relaxed the crystal to 9.85 Å³ per atom.", "Band gap (PBE0): 7.89 eV, direct, at Γ. On this structure r²SCAN's gap is 5.92 eV, and direct."]}, "run_times": {"this_calculation": ["The learned potential PET-MAD, first guess at the structure, which DFT may not use (60 atoms): 22 s on 4 vCPUs (AMD EPYC).", "r²SCAN single point, 4 runs (60 atoms): from 12 s (18 k-points, spin-polarised) to 27 s (90 k-points) on 16 vCPUs, summing to 75 s.", "r²SCAN single point (60 atoms, 6 k-points): 10 s on 4 vCPUs (AMD EPYC).", "r²SCAN relaxation, 2 runs (60 atoms): 11 s (18 k-points, 5 steps) and 12 s (12 k-points, 7 steps) on 16 vCPUs (AMD EPYC).", "PBE0 relaxation (60 atoms, 6 k-points, 7 steps): 2.6 min on 16 vCPUs (Intel Xeon).", "r²SCAN single point with band energies, 2 runs (60 atoms, 18 k-points): 13 s (bands at 7 k-points) and 26 s (bands at 72 k-points) on 16 vCPUs (AMD EPYC).", "PBE0 single point with band energies (60 atoms, 12 k-points, bands at 1 k-point): 42 s on 32 vCPUs (Intel Xeon).", "Together these used 1.7 vCPU-hours."]}}